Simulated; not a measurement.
{"formula": "Li3IrH6", "space_group": "Pnma", "property": "Seebeck coefficient against doping and temperature", "of": {"carriers": "electrons"}, "method": {"name": "Boltzmann equation at a constant relaxation time, on HSE06's bands with spin–orbit coupling", "program": "The DFT code and BoltzTraP2 26.3.1", "known_error": "In our only tests with gaps over 1 eV in r²SCAN, on three oxides and TiCoSb, whose gaps reach 2.2 eV, it fell short of all 14 measured coefficients, typically by a third. Our tests had bands that were fitted to HSE06's levels at fewer k-points. Our checks add no k-points between the lines that a note describes, so a value can occasionally be off by several times what they show, above all where many bands cross near an edge, as in a supercell."}, "notes": ["Each mass is that of one parabolic band with as many electrons and the same conductivity or Seebeck coefficient.", "The values without an axis are for grains of all orientations side by side.", "While one sign of carrier conducts, the coefficient depends on how the relaxation time changes with energy, and not on its length. The second set of values has scattering in proportion to the density of states, which in doped crystals missed measurements by more, nearly always falling short, and sometimes had the wrong sign.", "The highest power factor is sought among the dopings of 10¹⁷ to 10²¹ per cm³ that give the coefficient the carriers' own sign, and leave the Fermi level within 0.5 eV of the gap.", "Doping only moves the Fermi level in the static crystal's bands, which is crude at 10²¹ per cm³. Phonon drag and polarons are left out, and whether the crystal can be so doped or so heated isn't calculated.", "The remaining notes are on the crystal's structure and ground state.", "The gap in r²SCAN is typically 20 to 30% too narrow, by our tests.", "With spin–orbit coupling a gap in r²SCAN is usually too narrow, so it needn't be nearer the real one than the gap without."], "structure": {"cell": {"a": 8.464, "b": 4.742, "c": 8.501}, "sites": [["Li", "4c", 0.0401, 0.25, 0.1323], ["Li", "4c", 0.2292, 0.25, 0.7435], ["Li", "4c", 0.3977, 0.25, 0.0227], ["Ir", "4c", 0.2245, 0.25, 0.3971], ["H", "4c", 0.115, 0.25, 0.5585], ["H", "4c", 0.3294, 0.25, 0.2346], ["H", "8d", 0.1037, 0.0071, 0.3241], ["H", "8d", 0.1559, 0.5033, 0.9688]], "relaxed_in": "r²SCAN", "starting_structure": "a calculated one from the Materials Project"}, "values": {"net_doping_per_cm3": [1e+18, 1e+19, 1e+20, 1e+21], "seebeck_coefficient_microvolt_per_K": {"300 K": [-473, -279, -108, -28], "600 K": [-564, -367, -180, -54], "900 K": [-618, -420, -228, -77]}, "seebeck_coefficient_with_scattering_by_density_of_states_microvolt_per_K": {"300 K": [-422, -232, -77, -7], "600 K": [-514, -318, -136, -23], "900 K": [-565, -367, -178, -42]}, "seebeck_coefficient_by_axis_microvolt_per_K": {"a": {"300 K": [-474, -280, -109, -31], "600 K": [-565, -368, -182, -59], "900 K": [-621, -423, -232, -83]}, "b": {"300 K": [-473, -280, -109, -30], "600 K": [-565, -368, -181, -58], "900 K": [-620, -422, -231, -84]}, "c": {"300 K": [-472, -277, -107, -14], "600 K": [-559, -362, -174, -29], "900 K": [-606, -408, -215, -46]}}, "conductivity_over_relaxation_time_1e18_per_ohm_m_s": {"300 K": [0.054, 0.54, 5.3, 45], "600 K": [0.053, 0.53, 5.2, 44], "900 K": [0.051, 0.5, 5.0, 43]}, "conductivity_over_relaxation_time_by_axis_1e18_per_ohm_m_s": {"a": {"300 K": [0.055, 0.55, 5.4, 48], "600 K": [0.053, 0.53, 5.2, 48], "900 K": [0.052, 0.52, 5.1, 47]}, "b": {"300 K": [0.073, 0.72, 7.2, 63], "600 K": [0.071, 0.71, 7.0, 62], "900 K": [0.069, 0.68, 6.8, 61]}, "c": {"300 K": [0.036, 0.35, 3.4, 24], "600 K": [0.034, 0.34, 3.3, 22], "900 K": [0.031, 0.31, 3.0, 20]}}, "fermi_level_above_the_conduction_band_bottom_eV": {"300 K": [-0.08, -0.01, 0.09, 0.38], "600 K": [-0.21, -0.09, 0.06, 0.38], "900 K": [-0.36, -0.18, 0.02, 0.36]}, "conductivity_mass_in_electron_masses": {"300 K": [0.52, 0.52, 0.53, 0.63], "600 K": [0.54, 0.54, 0.55, 0.64], "900 K": [0.56, 0.56, 0.57, 0.66]}, "seebeck_mass_in_electron_masses": {"300 K": [0.85, 0.86, 0.86, 0.92], "600 K": [0.86, 0.86, 0.87, 0.91], "900 K": [0.87, 0.87, 0.88, 0.89]}, "highest_power_factor_over_relaxation_time_1e10_W_per_m_K2_s": {"300 K": 6.5, "600 K": 18, "900 K": 31}, "doping_at_that_power_factor_per_cm3": {"300 K": 6e+19, "600 K": 2e+20, "900 K": 3e+20}, "seebeck_coefficient_at_that_power_factor_microvolt_per_K": {"300 K": -138, "600 K": -134, "900 K": -139}, "gap_of_these_bands_eV": 4.09}, "ground_state": {"method": "r²SCAN", "program": "dft", "energy_above_hull_meV_per_atom": 0, "magnetic_order": "none"}, "notes_on_the_results": {"notes": ["HSE06's levels were calculated at every k-point. A rough fit to them, from r²SCAN's bands, served only to choose the first of those k-points.", "The bands have a gap of 4.09 eV, against a gap of 3.32 eV in r²SCAN with spin–orbit coupling.", "Within 0.3 eV of their bottom, the conduction bands have minima at a point near k = (0, 0.42, 0) (2 valleys). Here k is in the reciprocal axes of the conventional cell. Valleys with a barrier of under 15 meV between them count as one. Where two bands cross, the interpolation can make the crossing look like a valley.", "The sums count the calculated bands' states within 1.2 eV of the band edges, with BoltzTraP2's limit on the Fermi function's argument (fd._FD_XMAX) set to 60. For the second set, our script finds the mean squared velocity at each energy in bins of 0.005 meV, on up to eight randomly shifted k-meshes.", "BoltzTraP2 interpolated the bands from 483 k-points that symmetry leaves distinct, and misses further points near the edges by about 2 meV. The crystal's lattice planes lie up to 8.5 Å apart, so each k-point near a band edge was put on a line of 16 across the zone, at right angles to those planes. As a check, the sums were repeated with lines of half as many, and with a Fourier series that is smoother from one line to the next, each time with other random shifts. That changes the given tables of Seebeck coefficients and conductivities by 2% or less, with a coefficient's size taken as at least 86 μV/K and at most 500."]}, "run_times": {"this_property": ["r²SCAN+SOC single point with band energies, 6 runs (40 atoms, 24 k-points): from 13 s (bands at 8 k-points) to 52 s (bands at 83 k-points) on 16 vCPUs (AMD EPYC), summing to 2.7 min.", "Gaussian-process model of a hybrid's correction to the bands, 4 runs: 1 to 2 s each on 4 vCPUs (Intel Xeon), summing to 6 s.", "HSE06+SOC single point with band energies, 3 runs (40 atoms, 12 k-points, light settings): from 2.2 min (bands at 12 k-points) to 2.8 min (bands at 18 k-points) on 16 vCPUs (AMD EPYC), summing to 7.7 min.", "HSE06+SOC single point with band energies, 6 runs (40 atoms, 12 k-points, light settings): from 3.0 min (bands at 6 k-points) to 49 min (bands at 97 k-points) on 16 vCPUs (Intel Xeon), summing to 2.2 h.", "BoltzTraP2, band interpolation and Boltzmann transport, 3 runs (40 atoms, 20 bands): from 27 s to 47 s (both of those: 483 irreducible k-points) on 4 vCPUs (AMD EPYC), summing to 1.8 min.", "BoltzTraP2, band interpolation and search for valleys (40 atoms, 20 bands, 192 irreducible k-points): 9 s on 4 vCPUs (AMD EPYC).", "Together these used 38 vCPU-hours."]}}